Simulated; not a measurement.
{"formula": "C13H19ClO3", "space_group": "P2_1", "property": "electric field gradients and quadrupole couplings", "method": {"name": "r²SCAN+rVV10", "program": "dft", "known_error": "In our tests on 74 crystals, 83 quadrupole couplings of various elements lay typically 10% from the measured ones, and within 25% four times in five, though small ones can be far off."}, "notes": ["The gradients are for atoms at rest. Vzz is the tensor's principal value of largest size. A coupling is the size of eQVzz/h, for the isotope's tabulated quadrupole moment Q (Stone, IAEA, INDC(NDS)-0833, 2021). A site's number counts its element's sites in the structure's order.", "Our tests had no ²H. Where water or a CH₃, NH₃ or NH₄ group turns, a measured coupling is an average, and can be far smaller.", "The remaining notes are on the crystal's structure and ground state.", "In a crystal of molecules, the gap in r²SCAN+rVV10 was typically 35 to 45% narrower than by G₀W₀ in our tests."], "caution": "Some of these results are doubtful; see the notes after them.", "values": {"sites": {"C1": {"Vzz_1e21_V_per_m2": 1.07, "asymmetry": 0.85}, "C2": {"Vzz_1e21_V_per_m2": -0.97, "asymmetry": 0.81}, "C3": {"Vzz_1e21_V_per_m2": 4.1, "asymmetry": 0.34}, "C4": {"Vzz_1e21_V_per_m2": 5.0, "asymmetry": 0.17}, "C5": {"Vzz_1e21_V_per_m2": -0.39, "asymmetry": 0.99}, "C6": {"Vzz_1e21_V_per_m2": -0.55, "asymmetry": 0.19}, "C7": {"Vzz_1e21_V_per_m2": 5.48, "asymmetry": 0.17}, "C8": {"Vzz_1e21_V_per_m2": 3.49, "asymmetry": 0.88}, "C9": {"Vzz_1e21_V_per_m2": 0.52, "asymmetry": 0.12}, "C10": {"Vzz_1e21_V_per_m2": 0.46, "asymmetry": 0.62}, "C11": {"Vzz_1e21_V_per_m2": -0.39, "asymmetry": 0.88}, "C12": {"Vzz_1e21_V_per_m2": 4.3, "asymmetry": 0.25}, "C13": {"Vzz_1e21_V_per_m2": 0.66, "asymmetry": 0.37}, "H1": {"Vzz_1e21_V_per_m2": 2.81, "asymmetry": 0.02, "isotope": "2H", "quadrupole_coupling_size_MHz": 0.194, "highest_NQR_line_MHz": 0.147}, "H2": {"Vzz_1e21_V_per_m2": 2.77, "asymmetry": 0.02, "isotope": "2H", "quadrupole_coupling_size_MHz": 0.192, "highest_NQR_line_MHz": 0.145}, "H3": {"Vzz_1e21_V_per_m2": 2.82, "asymmetry": 0.02, "isotope": "2H", "quadrupole_coupling_size_MHz": 0.195, "highest_NQR_line_MHz": 0.147}, "H4": {"Vzz_1e21_V_per_m2": 2.74, "asymmetry": 0.07, "isotope": "2H", "quadrupole_coupling_size_MHz": 0.19, "highest_NQR_line_MHz": 0.145}, "H5": {"Vzz_1e21_V_per_m2": 2.73, "asymmetry": 0.01, "isotope": "2H", "quadrupole_coupling_size_MHz": 0.188, "highest_NQR_line_MHz": 0.142}, "H6": {"Vzz_1e21_V_per_m2": 2.61, "asymmetry": 0.06, "isotope": "2H", "quadrupole_coupling_size_MHz": 0.18, "highest_NQR_line_MHz": 0.138}, "H7": {"Vzz_1e21_V_per_m2": 2.79, "asymmetry": 0.02, "isotope": "2H", "quadrupole_coupling_size_MHz": 0.193, "highest_NQR_line_MHz": 0.146}, "H8": {"Vzz_1e21_V_per_m2": 2.85, "asymmetry": 0.03, "isotope": "2H", "quadrupole_coupling_size_MHz": 0.197, "highest_NQR_line_MHz": 0.149}, "H9": {"Vzz_1e21_V_per_m2": 2.79, "asymmetry": 0.02, "isotope": "2H", "quadrupole_coupling_size_MHz": 0.193, "highest_NQR_line_MHz": 0.146}, "H10": {"Vzz_1e21_V_per_m2": 2.72, "asymmetry": 0.05, "isotope": "2H", "quadrupole_coupling_size_MHz": 0.188, "highest_NQR_line_MHz": 0.143}, "H11": {"Vzz_1e21_V_per_m2": 2.72, "asymmetry": 0.02, "isotope": "2H", "quadrupole_coupling_size_MHz": 0.188, "highest_NQR_line_MHz": 0.142}, "H12": {"Vzz_1e21_V_per_m2": 2.81, "asymmetry": 0.03, "isotope": "2H", "quadrupole_coupling_size_MHz": 0.194, "highest_NQR_line_MHz": 0.147}, "H13": {"Vzz_1e21_V_per_m2": 2.8, "asymmetry": 0.03, "isotope": "2H", "quadrupole_coupling_size_MHz": 0.193, "highest_NQR_line_MHz": 0.146}, "H14": {"Vzz_1e21_V_per_m2": 2.61, "asymmetry": 0.06, "isotope": "2H", "quadrupole_coupling_size_MHz": 0.18, "highest_NQR_line_MHz": 0.138}, "H15": {"Vzz_1e21_V_per_m2": 2.8, "asymmetry": 0.03, "isotope": "2H", "quadrupole_coupling_size_MHz": 0.194, "highest_NQR_line_MHz": 0.147}, "H16": {"Vzz_1e21_V_per_m2": 2.77, "asymmetry": 0.03, "isotope": "2H", "quadrupole_coupling_size_MHz": 0.192, "highest_NQR_line_MHz": 0.145}, "H17": {"Vzz_1e21_V_per_m2": 2.82, "asymmetry": 0.03, "isotope": "2H", "quadrupole_coupling_size_MHz": 0.195, "highest_NQR_line_MHz": 0.148}, "H18": {"Vzz_1e21_V_per_m2": 2.69, "asymmetry": 0.06, "isotope": "2H", "quadrupole_coupling_size_MHz": 0.186, "highest_NQR_line_MHz": 0.142}, "H19": {"Vzz_1e21_V_per_m2": 2.79, "asymmetry": 0.06, "isotope": "2H", "quadrupole_coupling_size_MHz": 0.193, "highest_NQR_line_MHz": 0.148}, "O1": {"Vzz_1e21_V_per_m2": 18.3, "asymmetry": 0.97, "isotope": "17O", "quadrupole_coupling_size_MHz": 11.4, "highest_NQR_line_MHz": 3.02}, "O2": {"Vzz_1e21_V_per_m2": -17.2, "asymmetry": 0.4, "isotope": "17O", "quadrupole_coupling_size_MHz": 10.6, "highest_NQR_line_MHz": 3.1}, "O3": {"Vzz_1e21_V_per_m2": -19.1, "asymmetry": 0.9, "isotope": "17O", "quadrupole_coupling_size_MHz": 11.8, "highest_NQR_line_MHz": 3.17}, "Cl": {"Vzz_1e21_V_per_m2": 34.4, "asymmetry": 0.03, "Vzz_axis": "towards a neighbouring C", "isotope": "35Cl", "quadrupole_coupling_size_MHz": 67.9, "highest_NQR_line_MHz": 33.9}}}, "structure": {"cell": {"a": 7.18, "b": 6.843, "c": 12.274, "beta": 92.24}, "sites": [["C", "2a", -0.0041, 0, 0.1567], ["C", "2a", 0.0082, 0.7861, 0.1972], ["C", "2a", 0.1813, 0.7899, 0.5187], ["C", "2a", 0.1863, 0.9646, 0.5949], ["C", "2a", 0.1981, 0.0806, 0.1727], ["C", "2a", 0.2129, 0.7662, 0.237], ["C", "2a", 0.2216, 0.1008, 0.295], ["C", "2a", 0.2355, 0.8882, 0.3416], ["C", "2a", 0.2369, 0.2641, 0.1096], ["C", "2a", 0.2945, 0.8157, 0.037], ["C", "2a", 0.3167, 0.8934, 0.1532], ["C", "2a", 0.3703, 0.7232, 0.4829], ["C", "2a", 0.4753, 0.4233, 0.8217], ["H", "2a", 0.0261, 0.182, 0.8679], ["H", "2a", 0.0451, 0.5095, 0.9298], ["H", "2a", 0.0867, 0.258, 0.7378], ["H", "2a", 0.0459, 0.0104, 0.6129], ["H", "2a", 0.1033, 0.5878, 0.7994], ["H", "2a", 0.0978, 0.6718, 0.5514], ["H", "2a", 0.1352, 0.3771, 0.1279], ["H", "2a", 0.1503, 0.7968, 0.0082], ["H", "2a", 0.2282, 0.2365, 0.0218], ["H", "2a", 0.2632, 0.0863, 0.5612], ["H", "2a", 0.2639, 0.617, 0.2482], ["H", "2a", 0.3638, 0.6739, 0.0321], ["H", "2a", 0.3613, 0.914, 0.9802], ["H", "2a", 0.3627, 0.5748, 0.4494], ["H", "2a", 0.3753, 0.3221, 0.1309], ["H", "2a", 0.4031, 0.2828, 0.8208], ["H", "2a", 0.4164, 0.5137, 0.8851], ["H", "2a", 0.4821, 0.7332, 0.545], ["H", "2a", 0.4437, 0.494, 0.7437], ["O", "2a", 0.0935, 0.853, 0.4173], ["O", "2a", 0.2232, 0.2477, 0.3495], ["O", "2a", 0.4067, 0.8621, 0.3991], ["Cl", "2a", 0.3009, 0.8999, 0.7232]], "relaxed_in": "r²SCAN+rVV10", "starting_structure": "a measured one from the Crystallography Open Database"}, "ground_state": {"method": "r²SCAN+rVV10", "program": "dft", "energy_above_hull_meV_per_atom": 172, "magnetic_order": "none"}, "notes_on_the_results": {"notes": ["Among the atoms of Cl, Vzz lies along 2 different directions.", "By Löwdin's projections, Cl's p orbital along the axis of Vzz holds 1.31 electrons, and the two across it 1.96 each on average. These counts move charge from anions to cations, so they compare only between sites with like neighbours, and to about 0.03 electron. In our tests such counts followed large changes of a gradient, but not always those of about 10%.", "Where the asymmetry is near 1, Vzz's sign and axis say little.", "The remaining notes are on the crystal's structure and ground state.", "Its volume ends 7% smaller than in the measured structure from which it began. The calculation leaves out thermal and zero-point expansion."]}, "run_times": {"this_property": ["r²SCAN+rVV10 single point with electric field gradients (72 atoms, 64 k-points): 44 s on 16 vCPUs (Intel Xeon).", "r²SCAN+rVV10 single point (72 atoms, 64 k-points): 41 s on 16 vCPUs (AMD EPYC).", "Together these used 23 vCPU-minutes."]}}